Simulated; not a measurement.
{"formula": "AgMnO4", "space_group": "P2_1/c", "property": "point defect", "of": {"defect": "Sr on Ag's site"}, "method": {"name": "HSE06 supercell at one k-point, with the atoms held where r²SCAN left them after a search in PBEsol, and corrected for its size", "program": "VASP 6.6.1, with our DFT code for the band gap and the permittivities, and pydefect 0.10.1 for the correction", "known_error": "Twenty donors' levels were 0.13 eV from measured ones on average, but the eight deeper than 0.1 eV were 0.3 off and the worst 1.2."}, "notes": ["Charges from +1 to −1 were calculated, in a supercell of 96 atoms whose images lie 11.1 Å apart. There, at one mean-value k-point, away from Γ, VASP relaxed ten defect structures with PBEsol, and then, with r²SCAN, the best at each charge that the defect held. A relaxation stops, often at its first step in the second functional, once it is predicted to gain under 4 meV more in the first or 8 meV in the second, and that gain is counted. One that runs out of steps may have up to 50 meV left. The size correction (after Kumagai and Oba) uses a static permittivity of 9.5 to 12.7 by axis.", "The remaining notes are on the crystal's structure and ground state.", "r²SCAN puts Cu's and Ag's filled d levels too high, so such a compound's gap is typically 0.8 to 1.5 eV too narrow, and can close."], "caution": "Some of these results are doubtful; see the notes after them.", "values": {"stable_charges": null, "transition_levels": null}, "structure": {"cell": {"a": 5.568, "b": 8.269, "c": 8.687, "beta": 126.11}, "sites": [["Ag", "4e", 0.0986, 0.0395, 0.343], ["Mn", "4e", 0.3915, 0.6884, 0.6532], ["O", "4e", 0.1973, 0.646, 0.0892], ["O", "4e", 0.23, 0.5612, 0.4826], ["O", "4e", 0.2818, 0.2264, 0.788], ["O", "4e", 0.4212, 0.6152, 0.8369]], "relaxed_in": "r²SCAN", "starting_structure": "a measured one from the Crystallography Open Database"}, "ground_state": {"method": "r²SCAN", "program": "our DFT code", "energy_above_hull_meV_per_atom": 75, "magnetic_order": "none"}, "notes_on_the_results": {"notes": ["VASP then ran HSE06 on three of the defect's structures and on the perfect cell, with the atoms held. Those are the states that were stable in r²SCAN or might become so, and the hybrid hasn't tested any other charge. The valence-band top is the perfect cell's highest level, moved by r²SCAN's step from its k-point to the true top, and the gap of 1.4 eV is HSE06's by our DFT code.", "Its levels in HSE06 aren't settled, since not every run finished soundly.", "Counting from the valence-band top, the study from r²SCAN's energies, in the same gap, has (+1/0) at 1.27 eV.", "These further numbers aren't settled. HSE06 has only a state at a charge of +1, and so no level.", "Another form of this crystal is 5 meV per atom lower, so this one may be unstable to a distortion that this supercell can't hold."]}, "run_times": {"this_property": ["Our DFT code, r²SCAN single point (24 atoms, 36 k-points): 14 s on 4 vCPUs (Intel Xeon 6975P-C).", "Our DFT code, HSE06 single point with band energies (24 atoms, 54 k-points, bands at 2 k-points): 3.3 min on 16 vCPUs (AMD EPYC).", "Our DFT code, r²SCAN single point with band energies (24 atoms, 60 k-points, bands at 4 k-points): 20 s on 16 vCPUs (Intel Xeon).", "Our DFT code, r²SCAN DFPT Γ-point phonons, permittivity and Born charges with their ground state (24 atoms, 120 k-points, further k-points of its own for the field's response): 10 min on 16 vCPUs (Intel Xeon).", "pydefect, finite-size charge corrections, 14 runs: 2 to 4 s each on 4 vCPUs (AMD EPYC), summing to 41 s.", "Its runs, timed or not, include those on the perfect crystal, and the semilocal search for the defect's structures."]}}